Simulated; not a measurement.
{"material": "Ni₃B on 3C-SiC(001)", "family": "contacts to silicon carbide", "design": {"semiconductor": "3C-SiC", "face": "(001)", "contact": "Ni3B"}, "name": "Ni₃B on 3C-SiC(001)", "semiconductor": "3C-SiC", "semiconductor_face": "(001)", "contact": "Ni3B", "contact_structure": "relaxed from COD 8102955", "contact_space_group": "Pnma", "spin": "none, so any magnetic order is left out", "terminating_element": null, "segregated_element": null, "method": "Periodic cells of alternating semiconductor and contact, each with two interfaces and its own orientation of the contact, which takes the strain. The learned potential PET-MAD chose each cell's endings and arrangement. Our DFT code then relaxed all but the semiconductor's middle in r²SCAN (PAW, 480 eV). A barrier joins r²SCAN's Fermi level to the bulk's HSE06 band edges through the electrostatic potential in that middle, with spin–orbit coupling in the valence edge. It and the interface energy are means of the cell's two interfaces. The interface energy is against the bulk semiconductor and the strained contact, whose strain energy is the learned potential's, at the chemical potentials given, which are in the middle of any range that is left free, and against the pure element for any added atoms. That with no reservoir has each cell at the potentials that favour it least, of those that the two crystals allow. A relaxation has settled once its forces are under 0.12 eV/Å and the next step promises under 0.03 eV, or once they are under 0.35 eV/Å and two steps have gained under 0.03 eV.", "check_against_measurements": {"summary": "This method failed its comparison with measurements on such contacts. Against 8 published barriers of cleanly laid or reacted contacts on bare 6H-SiC, it was 0.39 eV off (root mean square), and 0.18 eV too high on average. Seven more, on oxygen-covered 3C-SiC, were 0.71 eV too low. Over all 15, the difference between two contacts was 0.51 eV off, which is worse than the 0.41 eV of predicting none, and had the right sign in only 12 of 23 pairs that differ by 0.2 eV or more. Most compounds, and interface energies, are unchecked. The calculated gaps are 0.11 to 0.14 eV under the measured ones in Hara's thesis (Kyoto University). So these values are this method's, and aren't known to be a real contact's.", "properties": {}}, "notes": ["every interface is clean and at 0 K; the search lets the outer 3 to 4 Å of each crystal mix, which for a reactive metal can take up most or all of the contact, as that may be only 11 Å thick", "the search is short and can miss the lowest arrangement, and the barriers have no image lowering or band bending", "the k-mesh is shifted to leave out the zone's centre, so states at a band's very edge aren't sampled; a negative barrier means that the Fermi level lies in the band, and its size is rough", "VASP supplied the band edges' small steps from the k-mesh to the true extrema, and the spin–orbit shift"], "electron_barrier_eV": 0.58, "hole_barrier_eV": 1.64, "hse06_band_gap_eV": 2.22, "interface_energy_J_per_m2": 1.56, "interface_energy_with_no_reservoir_J_per_m2": 2.06, "values_are": "means over the cells", "cells_without_a_result": 0, "barrier_standard_error_eV": 0.16, "barrier_standard_error_is": "from the 0.27 eV by which such a contact's cells usually scatter", "chemical_potentials_against_the_elements_eV": {"Si": -0.36, "C": -0.36, "Ni": -0.16, "B": -0.48}, "cells": [{"contact_face": "(110)", "contact_strains_percent": [4.5, 0.3], "area_angstrom2": 75.8, "formula": "C80B24Ni84Si88", "electron_barrier_eV": 0.58, "hole_barrier_eV": 1.64, "interface_energy_J_per_m2": 1.4, "k_mesh": [4, 4, 1], "largest_force_eV_per_angstrom": 0.037, "relaxation_settled": true, "thickest_mixed_layer_angstrom": 0.0, "contact_atoms": 108, "contact_atoms_over_3.6_angstrom_from_the_semiconductors": 72, "structure_from_the_learned_potential": {"lattice_angstrom": [[6.157, 6.157, 0.0], [-6.157, 6.157, 0.0], [2.813, -0.291, 37.272]], "species": ["B", "B", "Ni", "Ni", "Ni", "Ni", "Ni", "Ni", "Ni", "Ni", "Ni", "Ni", "B", "B", "Ni", "Ni", "Ni", "Ni", "B", "B", "Ni", "Ni", "Ni", "Ni", "Ni", "Ni", "Ni", "Ni", "Ni", "Ni", "Si", "Si", "Si", "Si", "Si", "Si", "Si", "Si", "C", "C", "C", "C", "C", "C", "C", "C", "Si", "Si", "Si", "Si", "Si", "Si", "Si", "Si", "C", "C", "C", "C", "C", "C", "C", "C", "Si", "Si", "Si", "Si", "Si", "Si", "Si", "Si", "C", "C", "C", "C", "C", "C", "C", "C", "Si", "Si", "Si", "Si", "Si", "Si", "Si", "Si", "C", "C", "C", "C", "C", "C", "C", "C", "Si", "Si", "Si", "Si", "Si", "Si", "Si", "Si", "C", "C", "C", "C", "C", "C", "C", "C", "Si", "Si", "Si", "Si", "Si", "Si", "Si", "Si", "C", "C", "C", "C", "C", "C", "C", "C", "Si", "Si", "Si", "Si", "Si", "Si", "Si", "Si", "C", "C", "C", "C", "C", "C", "C", "C", "Si", "Si", "Si", "Si", "Si", "Si", "Si", "Si", "C", "C", "C", "C", "C", "C", "C", "C", "Si", "Si", "Si", "Si", "Si", "Si", "Si", "Si", "C", "C", "C", "C", "C", "C", "C", "C", "Si", "Si", "Si", "Si", "Si", "Si", "Si", "Si", "C", "C", "C", "C", "C", "C", "C", "C", "Si", "Si", "Si", "Si", "Si", "Si", "Si", "Si", "Ni", "Ni", "Ni", "Ni", "Ni", "Ni", "Ni", "Ni", "Ni", "Ni", "B", "B", "Ni", "Ni", "Ni", "Ni", "B", "B", "Ni", "Ni", "Ni", "Ni", "Ni", "Ni", "Ni", "Ni", "Ni", "Ni", "B", "B", "Ni", "Ni", "B", "B", "Ni", "Ni", "Ni", "Ni", "Ni", "Ni", "Ni", "Ni", "B", "B", "Ni", "Ni", "Ni", "Ni", "B", "B", "Ni", "Ni", "Ni", "Ni", "Ni", "Ni", "Ni", "Ni", "B", "B", "Ni", "Ni", "Ni", "Ni", "B", "B", "Ni", "Ni", "Ni", "Ni", "Ni", "Ni", "Ni", "Ni", "B", "B", "Ni", "Ni"], "cartesian_positions_angstrom": [[0.102, 12.104, -16.837], [3.181, 9.025, -16.837], [1.122, 8.651, -16.82], [4.201, 5.572, -16.82], [3.12, 3.26, -16.342], [0.041, 6.338, -16.342], [1.137, 1.499, -16.314], [-1.941, 4.578, -16.314], [-2.647, 6.92, -16.189], [0.431, 3.842, -16.189], [-1.41, 1.85, -16.147], [-4.489, 4.929, -16.147], [-0.948, 7.981, -15.783], [2.131, 4.902, -15.783], [2.497, 6.945, -15.754], [-0.581, 10.024, -15.754], [2.749, 9.254, -14.884], [5.828, 6.175, -14.884], [0.023, 2.073, -14.752], [-3.056, 5.152, -14.752], [3.63, 5.02, -14.487], [0.552, 8.098, -14.487], [-1.404, 6.228, -14.22], [1.675, 3.15, -14.22], [-4.188, 6.699, -14.201], [-1.11, 3.62, -14.201], [-1.931, 8.774, -14.184], [1.148, 5.696, -14.184], [4.236, 7.446, -13.656], [1.158, 10.524, -13.656], [-3.068, 3.17, -12.663], [0.01, 0.091, -12.663], [-0.306, 9.134, -12.624], [2.773, 6.056, -12.624], [-2.903, 6.204, -12.497], [0.175, 3.126, -12.497], [3.001, 3.061, -12.433], [-0.078, 6.139, -12.433], [3.075, 7.71, -11.587], [-0.003, 10.789, -11.586], [-3.045, 4.634, -11.451], [0.033, 1.556, -11.451], [3.047, 4.633, -11.401], [-0.031, 7.712, -11.401], [-3.072, 7.688, -11.342], [0.007, 4.61, -11.342], [1.53, 10.779, -10.412], [4.609, 7.701, -10.413], [1.54, 7.719, -10.398], [4.618, 4.64, -10.398], [-4.618, 7.686, -10.314], [-1.539, 4.607, -10.314], [-1.539, 7.704, -10.288], [1.539, 4.626, -10.287], [1.544, 9.249, -9.3], [4.623, 6.171, -9.3], [-4.633, 6.134, -9.266], [-1.554, 3.055, -9.266], [-1.529, 9.273, -9.262], [1.549, 6.194, -9.261], [1.537, 3.073, -9.23], [-1.541, 6.152, -9.23], [0.008, 9.25, -8.18], [3.087, 6.171, -8.18], [3.071, 9.235, -8.179], [6.149, 6.156, -8.179], [-3.089, 6.149, -8.164], [-0.01, 3.07, -8.163], [3.085, 3.09, -8.161], [0.006, 6.169, -8.16], [3.081, 4.632, -7.082], [3.078, 7.702, -7.082], [0.003, 7.712, -7.082], [-3.079, 7.698, -7.082], [0.0, 10.78, -7.082], [-3.082, 4.612, -7.079], [-0.001, 4.619, -7.082], [-0.004, 1.534, -7.078], [1.54, 4.621, -5.991], [-1.538, 7.7, -5.992], [1.539, 1.54, -5.99], [-1.54, 4.619, -5.989], [1.54, 7.7, -5.989], [4.619, 4.621, -5.99], [4.616, 7.697, -5.988], [1.538, 10.776, -5.988], [-1.539, 3.079, -4.901], [-1.539, 6.16, -4.902], [-4.618, 6.158, -4.9], [1.539, 3.08, -4.902], [1.538, 6.159, -4.901], [1.539, 9.238, -4.9], [-1.54, 9.238, -4.902], [4.617, 6.159, -4.9], [0.0, 0.0, -3.81], [0.0, 3.079, -3.81], [-3.079, 3.079, -3.81], [-3.079, 6.157, -3.81], [3.079, 3.079, -3.81], [3.079, 6.157, -3.81], [0.0, 6.157, -3.81], [0.0, 9.236, -3.81], [0.0, 1.539, -2.721], [0.0, 4.618, -2.721], [-3.079, 4.618, -2.721], [-3.079, 7.696, -2.721], [3.079, 4.618, -2.721], [3.079, 7.696, -2.721], [0.0, 7.696, -2.721], [0.0, 10.775, -2.721], [1.539, 10.775, -1.633], [1.539, 1.539, -1.633], [4.618, 7.696, -1.633], [-1.539, 4.618, -1.633], [-1.539, 7.696, -1.633], [4.618, 4.618, -1.633], [1.539, 4.618, -1.633], [1.539, 7.696, -1.633], [-4.618, 6.157, -0.544], [1.539, 3.079, -0.544], [-1.539, 3.079, -0.544], [-1.539, 6.157, -0.544], [-1.539, 9.236, -0.544], [4.618, 6.157, -0.544], [1.539, 6.157, -0.544], [1.539, 9.236, -0.544], [-3.079, 3.079, 0.544], [-3.079, 6.157, 0.544], [0.0, 0.0, 0.544], [0.0, 3.079, 0.544], [0.0, 6.157, 0.544], [0.0, 9.236, 0.544], [3.079, 3.079, 0.544], [3.079, 6.157, 0.544], [-3.079, 4.618, 1.633], [-3.079, 7.696, 1.633], [0.0, 1.539, 1.633], [0.0, 4.618, 1.633], [0.0, 7.696, 1.633], [0.0, 10.775, 1.633], [3.079, 4.618, 1.633], [3.079, 7.696, 1.633], [4.618, 7.696, 2.721], [-1.539, 4.618, 2.721], [-4.618, 4.618, 2.721], [1.539, 1.539, 2.721], [1.539, 4.618, 2.721], [1.539, 7.696, 2.721], [-1.539, 7.696, 2.721], [4.618, 4.618, 2.721], [-1.539, 3.079, 3.81], [-1.539, 6.157, 3.81], [-4.618, 6.157, 3.81], [1.539, 3.079, 3.81], [1.539, 6.157, 3.81], [1.539, 9.236, 3.81], [-1.539, 9.236, 3.81], [4.618, 6.157, 3.81], [0.003, 0.004, 4.906], [-0.006, 3.067, 4.907], [-3.075, 3.083, 4.906], [-3.085, 6.146, 4.907], [3.074, 3.069, 4.892], [3.087, 6.164, 4.895], [-0.004, 6.148, 4.893], [0.009, 9.243, 4.894], [0.011, 7.695, 5.96], [3.09, 4.616, 5.96], [-0.031, 4.603, 5.99], [-3.109, 7.682, 5.99], [3.108, 7.709, 5.996], [0.029, 10.787, 5.996], [-3.087, 4.609, 6.027], [-0.008, 1.531, 6.026], [1.538, 4.613, 7.017], [-1.54, 7.691, 7.017], [1.557, 7.692, 7.044], [-1.522, 10.771, 7.044], [-1.556, 4.613, 7.127], [1.523, 1.534, 7.126], [-1.536, 1.544, 7.142], [-4.615, 4.623, 7.142], [1.553, 6.145, 8.072], [-1.525, 9.224, 8.072], [-1.547, 6.183, 8.13], [1.531, 3.104, 8.13], [4.607, 6.119, 8.181], [1.529, 9.197, 8.181], [-4.626, 6.157, 8.316], [-1.547, 3.078, 8.316], [0.025, 6.226, 9.164], [3.104, 3.148, 9.164], [-0.041, 9.053, 9.226], [3.037, 5.975, 9.226], [-2.969, 6.458, 9.354], [0.109, 3.38, 9.354], [6.074, 6.14, 9.393], [2.995, 9.218, 9.393], [-1.278, 1.915, 10.387], [-4.357, 4.994, 10.387], [-2.603, 8.08, 10.916], [0.476, 5.002, 10.916], [-0.534, 10.336, 10.933], [2.544, 7.257, 10.933], [-0.065, 7.553, 10.948], [3.014, 4.474, 10.948], [1.149, 2.516, 11.216], [-1.93, 5.595, 11.216], [4.093, 6.121, 11.482], [1.015, 9.2, 11.482], [-0.009, 0.32, 11.614], [-3.088, 3.399, 11.614], [-0.779, 3.649, 12.482], [-3.857, 6.728, 12.482], [-1.816, 7.093, 12.514], [1.262, 4.015, 12.515], [4.319, 7.556, 12.876], [1.24, 10.635, 12.876], [-0.751, 8.793, 12.922], [2.328, 5.715, 12.922], [4.671, 5.01, 13.047], [1.592, 8.088, 13.047], [-0.168, 6.11, 13.072], [2.91, 3.032, 13.072], [-2.48, 5.026, 13.55], [0.598, 1.947, 13.55], [-5.933, 6.045, 13.566], [-2.855, 2.967, 13.566], [0.942, 4.281, 14.451], [-2.137, 7.359, 14.451], [1.253, 6.346, 14.513], [-1.826, 9.424, 14.513], [-1.377, 3.237, 14.89], [-4.456, 6.315, 14.89], [2.934, 7.452, 14.959], [-0.144, 10.531, 14.959], [2.205, 9.818, 15.054], [5.284, 6.739, 15.054], [0.259, 8.007, 15.118], [3.337, 4.929, 15.118], [-2.812, 5.342, 15.486], [0.266, 2.263, 15.486], [-0.751, 5.665, 15.52], [2.327, 2.586, 15.52], [1.524, 6.054, 16.467], [-1.554, 9.132, 16.467], [3.586, 6.364, 16.531], [0.508, 9.442, 16.531], [0.507, 3.71, 16.876], [-2.572, 6.788, 16.876], [-1.448, 1.895, 16.979], [-4.526, 4.974, 16.979], [-2.172, 4.249, 17.022], [0.906, 1.17, 17.022], [2.171, 8.454, 17.125], [5.25, 5.375, 17.125], [-0.485, 5.371, 17.472], [-3.564, 8.449, 17.472], [-0.173, 7.434, 17.536], [2.906, 4.355, 17.536], [3.295, 6.63, 18.484], [0.217, 9.709, 18.484], [3.617, 8.689, 18.515], [0.538, 11.768, 18.515], [0.951, 5.62, 18.883], [-2.128, 8.699, 18.883], [-0.859, 3.673, 18.947], [-3.937, 6.752, 18.947], [-1.573, 6.024, 19.044], [1.506, 2.946, 19.044], [-3.512, 4.177, 19.111], [-0.434, 1.099, 19.11], [-0.467, 7.704, 19.49], [2.612, 4.626, 19.49], [1.601, 8.015, 19.552], [4.68, 4.937, 19.552]]}, "structure_relaxed_in_r2scan": {"lattice_angstrom": [[6.157, 6.157, 0.0], [-6.157, 6.157, 0.0], [2.774, -0.34, 37.249]], "species": ["B", "B", "Ni", "Ni", "Ni", "Ni", "Ni", "Ni", "Ni", "Ni", "Ni", "Ni", "B", "B", "Ni", "Ni", "Ni", "Ni", "B", "B", "Ni", "Ni", "Ni", "Ni", "Ni", "Ni", "Ni", "Ni", "Ni", "Ni", "Si", "Si", "Si", "Si", "Si", "Si", "Si", "Si", "C", "C", "C", "C", "C", "C", "C", "C", "Si", "Si", "Si", "Si", "Si", "Si", "Si", "Si", "C", "C", "C", "C", "C", "C", "C", "C", "Si", "Si", "Si", "Si", "Si", "Si", "Si", "Si", "C", "C", "C", "C", "C", "C", "C", "C", "Si", "Si", "Si", "Si", "Si", "Si", "Si", "Si", "C", "C", "C", "C", "C", "C", "C", "C", "Si", "Si", "Si", "Si", "Si", "Si", "Si", "Si", "C", "C", "C", "C", "C", "C", "C", "C", "Si", "Si", "Si", "Si", "Si", "Si", "Si", "Si", "C", "C", "C", "C", "C", "C", "C", "C", "Si", "Si", "Si", "Si", "Si", "Si", "Si", "Si", "C", "C", "C", "C", "C", "C", "C", "C", "Si", "Si", "Si", "Si", "Si", "Si", "Si", "Si", "C", "C", "C", "C", "C", "C", "C", "C", "Si", "Si", "Si", "Si", "Si", "Si", "Si", "Si", "C", "C", "C", "C", "C", "C", "C", "C", "Si", "Si", "Si", "Si", "Si", "Si", "Si", "Si", "C", "C", "C", "C", "C", "C", "C", "C", "Si", "Si", "Si", "Si", "Si", "Si", "Si", "Si", "Ni", "Ni", "Ni", "Ni", "Ni", "Ni", "Ni", "Ni", "Ni", "Ni", "B", "B", "Ni", "Ni", "Ni", "Ni", "B", "B", "Ni", "Ni", "Ni", "Ni", "Ni", "Ni", "Ni", "Ni", "Ni", "Ni", "B", "B", "Ni", "Ni", "B", "B", "Ni", "Ni", "Ni", "Ni", "Ni", "Ni", "Ni", "Ni", "B", "B", "Ni", "Ni", "Ni", "Ni", "B", "B", "Ni", "Ni", "Ni", "Ni", "Ni", "Ni", "Ni", "Ni", "B", "B", "Ni", "Ni", "Ni", "Ni", "B", "B", "Ni", "Ni", "Ni", "Ni", "Ni", "Ni", "Ni", "Ni", "B", "B", "Ni", "Ni"], "cartesian_positions_angstrom": [[0.1, 12.111, -16.814], [3.178, 9.032, -16.814], [1.116, 8.666, -16.827], [4.194, 5.587, -16.827], [3.112, 3.276, -16.342], [0.034, 6.355, -16.342], [1.135, 1.519, -16.309], [-1.943, 4.597, -16.309], [-2.651, 6.942, -16.195], [0.427, 3.864, -16.195], [-1.403, 1.855, -16.155], [-4.481, 4.934, -16.155], [-0.956, 8.011, -15.8], [2.123, 4.933, -15.8], [2.497, 6.963, -15.761], [-0.582, 10.042, -15.761], [2.748, 9.245, -14.873], [5.826, 6.166, -14.873], [0.016, 2.051, -14.736], [-3.062, 5.13, -14.736], [3.605, 5.037, -14.496], [0.527, 8.116, -14.496], [-1.41, 6.214, -14.242], [1.668, 3.135, -14.242], [-4.191, 6.677, -14.209], [-1.112, 3.599, -14.209], [-1.928, 8.768, -14.199], [1.151, 5.69, -14.199], [4.225, 7.437, -13.676], [1.147, 10.516, -13.676], [-3.074, 3.166, -12.649], [0.005, 0.088, -12.65], [-0.307, 9.127, -12.608], [2.772, 6.048, -12.608], [-2.899, 6.201, -12.496], [0.18, 3.123, -12.496], [2.997, 3.057, -12.439], [-0.082, 6.135, -12.439], [3.072, 7.707, -11.573], [-0.008, 10.786, -11.573], [-3.038, 4.63, -11.439], [0.04, 1.552, -11.439], [3.042, 4.623, -11.391], [-0.037, 7.701, -11.391], [-3.073, 7.687, -11.338], [0.006, 4.609, -11.339], [1.537, 10.774, -10.402], [4.616, 7.696, -10.402], [1.533, 7.719, -10.392], [4.612, 4.64, -10.391], [-4.613, 7.677, -10.308], [-1.534, 4.598, -10.307], [-1.544, 7.7, -10.283], [1.535, 4.622, -10.284], [1.545, 9.246, -9.289], [4.623, 6.167, -9.289], [-4.628, 6.13, -9.258], [-1.55, 3.052, -9.257], [-1.531, 9.267, -9.257], [1.548, 6.189, -9.258], [1.539, 3.07, -9.227], [-1.54, 6.148, -9.226], [0.007, 9.246, -8.178], [3.085, 6.168, -8.178], [3.073, 9.232, -8.175], [6.152, 6.153, -8.176], [-3.086, 6.145, -8.16], [-0.006, 3.067, -8.16], [3.083, 3.088, -8.16], [0.006, 6.166, -8.161], [3.081, 4.629, -7.079], [3.079, 7.698, -7.078], [0.002, 7.707, -7.079], [-3.076, 7.696, -7.079], [-0.0, 10.777, -7.079], [-3.08, 4.609, -7.074], [0.002, 4.618, -7.08], [-0.002, 1.531, -7.075], [1.54, 4.619, -5.99], [-1.538, 7.698, -5.989], [1.54, 1.54, -5.99], [-1.539, 4.619, -5.989], [1.54, 7.698, -5.989], [4.618, 4.62, -5.989], [4.617, 7.697, -5.988], [1.538, 10.776, -5.988], [-1.538, 3.08, -4.898], [-1.538, 6.158, -4.899], [-4.617, 6.159, -4.899], [1.54, 3.079, -4.899], [1.538, 6.158, -4.899], [1.539, 9.236, -4.898], [-1.54, 9.237, -4.899], [4.618, 6.158, -4.898], [0.0, 0.0, -3.81], [0.0, 3.079, -3.81], [-3.079, 3.079, -3.81], [-3.079, 6.157, -3.81], [3.079, 3.079, -3.81], [3.079, 6.157, -3.81], [0.0, 6.157, -3.81], [0.0, 9.236, -3.81], [0.0, 1.539, -2.721], [0.0, 4.618, -2.721], [-3.079, 4.618, -2.721], [-3.079, 7.696, -2.721], [3.079, 4.618, -2.721], [3.079, 7.696, -2.721], [0.0, 7.696, -2.721], [0.0, 10.775, -2.721], [1.539, 10.775, -1.633], [1.539, 1.539, -1.633], [4.618, 7.696, -1.633], [-1.539, 4.618, -1.633], [-1.539, 7.696, -1.633], [4.618, 4.618, -1.633], [1.539, 4.618, -1.633], [1.539, 7.696, -1.633], [-4.618, 6.157, -0.544], [1.539, 3.079, -0.544], [-1.539, 3.079, -0.544], [-1.539, 6.157, -0.544], [-1.539, 9.236, -0.544], [4.618, 6.157, -0.544], [1.539, 6.157, -0.544], [1.539, 9.236, -0.544], [-3.079, 3.079, 0.544], [-3.079, 6.157, 0.544], [0.0, 0.0, 0.544], [0.0, 3.079, 0.544], [0.0, 6.157, 0.544], [0.0, 9.236, 0.544], [3.079, 3.079, 0.544], [3.079, 6.157, 0.544], [-3.079, 4.618, 1.633], [-3.079, 7.696, 1.633], [0.0, 1.539, 1.633], [0.0, 4.618, 1.633], [0.0, 7.696, 1.633], [0.0, 10.775, 1.633], [3.079, 4.618, 1.633], [3.079, 7.696, 1.633], [4.618, 7.696, 2.721], [-1.539, 4.618, 2.721], [-4.618, 4.618, 2.721], [1.539, 1.539, 2.721], [1.539, 4.618, 2.721], [1.539, 7.696, 2.721], [-1.539, 7.696, 2.721], [4.618, 4.618, 2.721], [-1.539, 3.079, 3.81], [-1.539, 6.157, 3.81], [-4.618, 6.157, 3.81], [1.539, 3.079, 3.81], [1.539, 6.157, 3.81], [1.539, 9.236, 3.81], [-1.539, 9.236, 3.81], [4.618, 6.157, 3.81], [0.004, 0.004, 4.906], [-0.006, 3.071, 4.907], [-3.075, 3.082, 4.906], [-3.084, 6.15, 4.908], [3.074, 3.073, 4.893], [3.087, 6.163, 4.895], [-0.004, 6.151, 4.893], [0.009, 9.241, 4.895], [0.012, 7.695, 5.96], [3.09, 4.616, 5.96], [-0.027, 4.608, 5.988], [-3.106, 7.686, 5.988], [3.108, 7.706, 5.991], [0.03, 10.785, 5.991], [-3.084, 4.611, 6.021], [-0.006, 1.533, 6.02], [1.539, 4.621, 7.017], [-1.539, 7.7, 7.017], [1.562, 7.692, 7.041], [-1.516, 10.771, 7.041], [-1.556, 4.623, 7.123], [1.522, 1.544, 7.123], [-1.534, 1.542, 7.134], [-4.612, 4.62, 7.134], [1.554, 6.151, 8.072], [-1.525, 9.23, 8.072], [-1.538, 6.193, 8.125], [1.541, 3.114, 8.125], [4.612, 6.117, 8.173], [1.534, 9.196, 8.173], [-4.623, 6.164, 8.305], [-1.544, 3.086, 8.305], [0.028, 6.238, 9.172], [3.106, 3.16, 9.172], [-0.038, 9.056, 9.228], [3.04, 5.978, 9.228], [-2.963, 6.462, 9.341], [0.116, 3.384, 9.341], [6.077, 6.149, 9.383], [2.999, 9.228, 9.383], [-1.264, 1.929, 10.414], [-4.343, 5.008, 10.414], [-2.593, 8.085, 10.931], [0.485, 5.006, 10.931], [-0.502, 10.348, 10.944], [2.576, 7.269, 10.944], [-0.041, 7.569, 10.976], [3.037, 4.49, 10.976], [1.14, 2.554, 11.228], [-1.939, 5.632, 11.228], [4.125, 6.138, 11.474], [1.046, 9.217, 11.474], [0.012, 0.331, 11.607], [-3.066, 3.41, 11.607], [-0.783, 3.661, 12.494], [-3.862, 6.739, 12.494], [-1.829, 7.115, 12.533], [1.249, 4.036, 12.533], [4.327, 7.56, 12.891], [1.248, 10.639, 12.891], [-0.756, 8.81, 12.932], [2.323, 5.731, 12.932], [4.668, 5.022, 13.046], [1.59, 8.101, 13.046], [-0.169, 6.126, 13.077], [2.91, 3.047, 13.077], [-2.48, 5.047, 13.562], [0.599, 1.969, 13.562], [-5.921, 6.062, 13.55], [-2.842, 2.984, 13.55], [0.928, 4.302, 14.457], [-2.151, 7.38, 14.457], [1.248, 6.36, 14.516], [-1.83, 9.439, 14.516], [-1.374, 3.247, 14.894], [-4.453, 6.325, 14.894], [2.934, 7.452, 14.946], [-0.145, 10.531, 14.946], [2.22, 9.816, 15.046], [5.298, 6.737, 15.046], [0.247, 8.014, 15.106], [3.325, 4.936, 15.106], [-2.815, 5.343, 15.492], [0.264, 2.265, 15.492], [-0.766, 5.681, 15.531], [2.312, 2.603, 15.531], [1.515, 6.049, 16.457], [-1.564, 9.128, 16.457], [3.573, 6.364, 16.516], [0.494, 9.442, 16.516], [0.492, 3.711, 16.882], [-2.586, 6.79, 16.882], [-1.468, 1.888, 16.961], [-4.547, 4.966, 16.961], [-2.182, 4.253, 17.026], [0.897, 1.174, 17.026], [2.15, 8.449, 17.106], [5.229, 5.371, 17.106], [-0.5, 5.367, 17.47], [-3.578, 8.445, 17.47], [-0.187, 7.424, 17.532], [2.891, 4.345, 17.532], [3.259, 6.626, 18.456], [0.18, 9.705, 18.456], [3.599, 8.674, 18.495], [0.52, 11.752, 18.495], [0.927, 5.61, 18.882], [-2.152, 8.688, 18.882], [-0.875, 3.635, 18.941], [-3.953, 6.714, 18.941], [-1.59, 5.998, 19.041], [1.488, 2.919, 19.041], [-3.543, 4.15, 19.091], [-0.465, 1.071, 19.091], [-0.501, 7.682, 19.472], [2.578, 4.603, 19.472], [1.556, 8.006, 19.529], [4.634, 4.927, 19.529]]}}, {"contact_face": "(010)", "contact_strains_percent": [2.8, -3.6], "area_angstrom2": 66.3, "formula": "C63B24Ni84Si70", "electron_barrier_eV": 0.68, "hole_barrier_eV": 1.54, "interface_energy_J_per_m2": 1.7, "k_mesh": [4, 4, 1], "largest_force_eV_per_angstrom": 0.049, "relaxation_settled": true, "thickest_mixed_layer_angstrom": 0.0, "contact_atoms": 108, "contact_atoms_over_3.6_angstrom_from_the_semiconductors": 78, "structure_from_the_learned_potential": {"lattice_angstrom": [[3.079, 6.157, 0.0], [-9.236, 3.079, 0.0], [3.661, 0.434, 36.587]], "species": ["Ni", "Ni", "Ni", "Ni", "Ni", "Ni", "B", "Ni", "B", "Ni", "B", "B", "Ni", "B", "B", "Ni", "Ni", "Ni", "Ni", "Ni", "Ni", "Ni", "Ni", "Ni", "Ni", "Ni", "Ni", "Si", "Si", "Si", "Si", "Si", "Si", "Si", "C", "C", "C", "C", "C", "C", "C", "Si", "Si", "Si", "Si", "Si", "Si", "Si", "C", "C", "C", "C", "C", "C", "C", "Si", "Si", "Si", "Si", "Si", "Si", "Si", "C", "C", "C", "C", "C", "C", "C", "Si", "Si", "Si", "Si", "Si", "Si", "Si", "C", "C", "C", "C", "C", "C", "C", "Si", "Si", "Si", "Si", "Si", "Si", "Si", "C", "C", "C", "C", "C", "C", "C", "Si", "Si", "Si", "Si", "Si", "Si", "Si", "C", "C", "C", "C", "C", "C", "C", "Si", "Si", "Si", "Si", "Si", "Si", "Si", "C", "C", "C", "C", "C", "C", "C", "Si", "Si", "Si", "Si", "Si", "Si", "Si", "C", "C", "C", "C", "C", "C", "C", "Si", "Si", "Si", "Si", "Si", "Si", "Si", "C", "C", "C", "C", "C", "C", "C", "Si", "Si", "Si", "Si", "Si", "Si", "Si", "Ni", "Ni", "Ni", "Ni", "Ni", "Ni", "Ni", "Ni", "Ni", "Ni", "Ni", "Ni", "B", "B", "B", "Ni", "B", "B", "B", "Ni", "Ni", "Ni", "Ni", "Ni", "Ni", "Ni", "Ni", "Ni", "Ni", "Ni", "Ni", "Ni", "Ni", "Ni", "Ni", "Ni", "Ni", "Ni", "Ni", "Ni", "Ni", "Ni", "B", "B", "B", "B", "B", "B", "Ni", "Ni", "Ni", "Ni", "Ni", "Ni", "Ni", "Ni", "Ni", "Ni", "Ni", "Ni", "Ni", "Ni", "Ni", "Ni", "Ni", "Ni", "B", "B", "B", "B", "B", "B", "Ni", "Ni", "Ni", "Ni", "Ni", "Ni", "Ni", "Ni", "Ni"], "cartesian_positions_angstrom": [[-7.473, 3.844, -15.173], [0.711, 5.984, -15.114], [-3.384, 4.97, -15.023], [-6.332, 8.837, -14.075], [0.23, 2.388, -14.059], [-5.301, 3.665, -13.998], [-6.583, 5.218, -14.015], [-3.85, 1.387, -13.959], [-1.408, 1.166, -13.936], [-1.304, 4.646, -13.902], [0.655, 4.395, -13.928], [-4.45, 8.373, -13.861], [-4.904, 6.428, -13.842], [-3.341, 3.404, -13.778], [-2.438, 6.286, -13.696], [-7.33, 3.774, -12.717], [-7.335, 6.527, -12.706], [-2.102, 2.411, -12.534], [1.072, 5.908, -12.567], [-3.282, 7.599, -12.285], [-3.154, 4.89, -12.244], [-1.17, 6.332, -11.987], [-4.396, 2.858, -11.985], [-0.1, 1.333, -11.972], [-5.642, 5.107, -11.951], [-5.76, 8.017, -11.956], [-0.243, 3.941, -11.899], [1.625, 4.64, -10.517], [-7.624, 4.632, -10.482], [-1.528, 1.556, -10.394], [-1.74, 4.615, -10.389], [-1.896, 7.674, -10.304], [-4.418, 4.616, -10.276], [-4.469, 7.697, -10.275], [-7.676, 6.177, -9.334], [1.517, 6.16, -9.312], [-1.576, 3.073, -9.268], [-7.656, 3.13, -9.252], [-1.57, 6.141, -9.247], [-4.621, 3.062, -9.23], [-4.591, 6.155, -9.194], [0.014, 3.086, -8.225], [0.002, 0.022, -8.212], [-0.004, 6.147, -8.202], [-6.168, 6.17, -8.186], [-3.083, 3.049, -8.149], [-6.16, 3.11, -8.137], [-3.077, 6.152, -8.107], [-0.002, 1.554, -7.11], [-0.0, 4.613, -7.106], [-6.162, 7.716, -7.104], [-3.079, 1.515, -7.079], [-6.158, 4.645, -7.065], [-3.074, 7.712, -7.058], [-3.079, 4.597, -7.059], [1.538, 4.623, -6.005], [-1.533, 1.536, -5.999], [-7.705, 4.628, -5.995], [-4.628, 7.708, -5.992], [-1.53, 4.606, -5.991], [-1.534, 7.693, -5.979], [-4.621, 4.623, -5.977], [-1.536, 3.072, -4.9], [-1.538, 6.15, -4.899], [-7.699, 6.165, -4.903], [1.541, 6.157, -4.904], [-4.618, 3.079, -4.894], [-4.62, 6.166, -4.898], [-7.701, 3.087, -4.901], [0.0, 0.0, -3.81], [0.0, 3.079, -3.81], [-6.157, 3.079, -3.81], [-6.157, 6.157, -3.81], [0.0, 6.157, -3.81], [-3.079, 3.079, -3.81], [-3.079, 6.157, -3.81], [0.0, 1.539, -2.721], [0.0, 4.618, -2.721], [-6.157, 4.618, -2.721], [-6.157, 7.696, -2.721], [-3.079, 1.539, -2.721], [-3.079, 4.618, -2.721], [-3.079, 7.696, -2.721], [-4.618, 7.696, -1.633], [-7.696, 4.618, -1.633], [-4.618, 1.539, -1.633], [-4.618, 4.618, -1.633], [1.539, 4.618, -1.633], [-1.539, 1.539, -1.633], [-1.539, 4.618, -1.633], [-7.696, 3.079, -0.544], [-7.696, 6.157, -0.544], [-4.618, 3.079, -0.544], [-4.618, 6.157, -0.544], [1.539, 6.157, -0.544], [-1.539, 3.079, -0.544], [-1.539, 6.157, -0.544], [-3.079, 6.157, 0.544], [-6.157, 3.079, 0.544], [0.0, 6.157, 0.544], [-3.079, 3.079, 0.544], [-6.157, 6.157, 0.544], [0.0, 0.0, 0.544], [0.0, 3.079, 0.544], [-3.079, 7.696, 1.633], [-6.157, 4.618, 1.633], [-3.079, 1.539, 1.633], [-3.079, 4.618, 1.633], [-6.157, 7.696, 1.633], [0.0, 1.539, 1.633], [0.0, 4.618, 1.633], [-1.539, 4.618, 2.721], [-4.618, 1.539, 2.721], [1.539, 4.618, 2.721], [-1.539, 1.539, 2.721], [-4.618, 4.618, 2.721], [-4.618, 7.696, 2.721], [-7.696, 4.618, 2.721], [-1.539, 6.157, 3.81], [-4.618, 3.079, 3.81], [1.539, 6.157, 3.81], [-1.539, 3.079, 3.81], [-4.618, 6.157, 3.81], [-7.696, 3.079, 3.81], [1.539, 3.079, 3.81], [0.009, 3.074, 4.898], [0.006, 6.162, 4.896], [-6.159, 6.15, 4.911], [0.007, -0.004, 4.906], [-3.079, 3.076, 4.896], [-3.088, 6.157, 4.896], [-6.167, 3.079, 4.902], [0.011, 4.619, 5.976], [-3.094, 4.615, 5.98], [-3.095, 7.697, 5.984], [-3.07, 1.542, 5.996], [0.024, 1.538, 5.997], [-6.144, 7.692, 6.006], [-6.182, 4.608, 6.01], [-1.538, 4.634, 7.034], [-1.561, 7.694, 7.056], [-1.502, 1.551, 7.072], [-4.639, 4.593, 7.076], [1.546, 4.614, 7.076], [-4.608, 7.69, 7.12], [-7.706, 4.6, 7.154], [-1.554, 6.16, 8.126], [-1.515, 3.115, 8.127], [1.561, 6.165, 8.141], [-4.648, 3.051, 8.153], [-4.613, 6.119, 8.164], [1.535, 3.086, 8.22], [-7.702, 3.06, 8.276], [-3.072, 3.041, 9.183], [-0.009, 6.318, 9.185], [-3.06, 5.973, 9.264], [-0.045, 3.375, 9.288], [-6.105, 6.198, 9.322], [-6.233, 8.982, 9.358], [-6.087, 2.997, 9.427], [-2.8, 1.625, 10.822], [-3.397, 4.381, 10.842], [0.417, 5.038, 10.85], [-3.626, 7.374, 10.849], [-7.817, 3.444, 10.905], [-7.817, 5.871, 10.905], [-5.788, 4.729, 11.162], [-6.026, 7.457, 11.214], [-0.879, 3.088, 11.433], [-1.762, 5.92, 11.422], [-4.815, 2.431, 11.497], [-0.886, 0.451, 11.53], [-0.679, 4.735, 12.658], [-6.644, 6.006, 12.682], [-5.649, 8.964, 12.75], [-4.213, 5.888, 12.729], [-4.636, 3.908, 12.769], [-2.551, 7.117, 12.772], [-1.556, 1.832, 12.86], [-8.36, 4.792, 12.901], [-2.726, 3.46, 12.883], [-6.792, 2.58, 12.892], [1.327, 4.472, 12.895], [-0.062, 6.726, 12.911], [-5.721, 7.357, 13.912], [-0.608, 3.256, 14.009], [-4.659, 2.234, 14.008], [-6.042, 4.624, 13.948], [-1.947, 5.57, 13.974], [-0.902, 0.357, 14.047], [-3.507, 7.163, 14.834], [-2.454, 1.976, 14.877], [-7.621, 6.142, 14.887], [-3.854, 4.384, 14.841], [0.262, 5.348, 14.922], [-7.916, 3.333, 14.884], [-5.334, 5.914, 16.066], [-1.239, 6.916, 16.073], [-0.199, 1.766, 16.086], [-5.795, 3.063, 16.062], [-1.736, 4.07, 16.063], [2.422, 5.085, 16.08], [-2.898, 5.703, 16.078], [1.231, 6.694, 16.124], [-6.981, 4.678, 16.101], [-4.877, 7.898, 16.094], [-3.85, 2.766, 16.07], [0.201, 3.75, 16.128], [-3.815, 4.348, 17.315], [0.291, 5.366, 17.343], [-7.904, 3.327, 17.335], [-3.509, 7.155, 17.328], [-2.491, 2.006, 17.335], [-7.614, 6.13, 17.346], [-6.018, 4.56, 18.121], [-1.932, 5.576, 18.134], [-0.894, 0.438, 18.144], [-5.727, 7.367, 18.15], [-4.696, 2.211, 18.138], [-0.609, 3.241, 18.135], [-6.786, 2.518, 19.396], [-2.705, 3.492, 19.385], [1.374, 4.554, 19.415], [-4.215, 5.806, 19.385], [-0.071, 6.815, 19.402], [-8.324, 4.801, 19.392], [-4.654, 3.792, 19.385], [-0.559, 4.832, 19.366], [-5.65, 8.972, 19.376], [-6.665, 6.027, 19.352], [-2.569, 7.029, 19.365], [-1.504, 1.888, 19.394], [-5.736, 7.383, 20.596], [-4.631, 2.152, 20.593], [-0.598, 3.248, 20.599], [-6.055, 4.579, 20.572], [-1.928, 5.583, 20.611], [-0.906, 0.426, 20.629], [-3.499, 7.195, 21.415], [-2.448, 1.965, 21.582], [-7.632, 6.157, 21.468]]}, "structure_relaxed_in_r2scan": {"lattice_angstrom": [[3.079, 6.157, 0.0], [-9.236, 3.079, 0.0], [3.662, 0.419, 36.585]], "species": ["Ni", "Ni", "Ni", "Ni", "Ni", "Ni", "B", "Ni", "B", "Ni", "B", "B", "Ni", "B", "B", "Ni", "Ni", "Ni", "Ni", "Ni", "Ni", "Ni", "Ni", "Ni", "Ni", "Ni", "Ni", "Si", "Si", "Si", "Si", "Si", "Si", "Si", "C", "C", "C", "C", "C", "C", "C", "Si", "Si", "Si", "Si", "Si", "Si", "Si", "C", "C", "C", "C", "C", "C", "C", "Si", "Si", "Si", "Si", "Si", "Si", "Si", "C", "C", "C", "C", "C", "C", "C", "Si", "Si", "Si", "Si", "Si", "Si", "Si", "C", "C", "C", "C", "C", "C", "C", "Si", "Si", "Si", "Si", "Si", "Si", "Si", "C", "C", "C", "C", "C", "C", "C", "Si", "Si", "Si", "Si", "Si", "Si", "Si", "C", "C", "C", "C", "C", "C", "C", "Si", "Si", "Si", "Si", "Si", "Si", "Si", "C", "C", "C", "C", "C", "C", "C", "Si", "Si", "Si", "Si", "Si", "Si", "Si", "C", "C", "C", "C", "C", "C", "C", "Si", "Si", "Si", "Si", "Si", "Si", "Si", "C", "C", "C", "C", "C", "C", "C", "Si", "Si", "Si", "Si", "Si", "Si", "Si", "Ni", "Ni", "Ni", "Ni", "Ni", "Ni", "Ni", "Ni", "Ni", "Ni", "Ni", "Ni", "B", "B", "B", "Ni", "B", "B", "B", "Ni", "Ni", "Ni", "Ni", "Ni", "Ni", "Ni", "Ni", "Ni", "Ni", "Ni", "Ni", "Ni", "Ni", "Ni", "Ni", "Ni", "Ni", "Ni", "Ni", "Ni", "Ni", "Ni", "B", "B", "B", "B", "B", "B", "Ni", "Ni", "Ni", "Ni", "Ni", "Ni", "Ni", "Ni", "Ni", "Ni", "Ni", "Ni", "Ni", "Ni", "Ni", "Ni", "Ni", "Ni", "B", "B", "B", "B", "B", "B", "Ni", "Ni", "Ni", "Ni", "Ni", "Ni", "Ni", "Ni", "Ni"], "cartesian_positions_angstrom": [[-7.472, 3.872, -15.149], [0.726, 5.988, -15.108], [-3.386, 4.977, -15.024], [-6.323, 8.873, -14.068], [0.208, 2.4, -14.052], [-5.313, 3.671, -14.012], [-6.578, 5.236, -13.999], [-3.834, 1.397, -13.982], [-1.435, 1.182, -13.926], [-1.31, 4.647, -13.908], [0.647, 4.399, -13.928], [-4.443, 8.39, -13.853], [-4.912, 6.44, -13.867], [-3.353, 3.406, -13.768], [-2.435, 6.296, -13.716], [-7.301, 3.772, -12.679], [-7.36, 6.525, -12.684], [-2.127, 2.402, -12.501], [1.081, 5.889, -12.562], [-3.314, 7.57, -12.3], [-3.143, 4.876, -12.263], [-1.183, 6.33, -12.028], [-4.451, 2.858, -12.016], [-0.106, 1.307, -11.974], [-5.628, 5.165, -11.943], [-5.779, 8.023, -11.959], [-0.27, 3.946, -11.897], [1.609, 4.629, -10.5], [-7.635, 4.62, -10.466], [-1.499, 1.566, -10.373], [-1.734, 4.626, -10.364], [-1.864, 7.66, -10.301], [-4.415, 4.593, -10.27], [-4.478, 7.69, -10.276], [-7.68, 6.17, -9.326], [1.516, 6.156, -9.309], [-1.576, 3.072, -9.25], [-7.656, 3.12, -9.248], [-1.567, 6.142, -9.221], [-4.612, 3.05, -9.214], [-4.591, 6.145, -9.199], [0.013, 3.087, -8.212], [0.004, 0.015, -8.207], [0.0, 6.147, -8.188], [-6.165, 6.161, -8.186], [-3.08, 3.042, -8.134], [-6.158, 3.104, -8.136], [-3.079, 6.147, -8.102], [0.001, 1.548, -7.105], [0.003, 4.611, -7.097], [-6.16, 7.709, -7.103], [-3.075, 1.512, -7.066], [-6.157, 4.638, -7.065], [-3.075, 7.707, -7.056], [-3.08, 4.596, -7.053], [1.54, 4.62, -6.003], [-1.53, 1.533, -5.995], [-7.704, 4.625, -5.994], [-4.626, 7.704, -5.99], [-1.53, 4.606, -5.988], [-1.535, 7.691, -5.977], [-4.621, 4.621, -5.976], [-1.535, 3.071, -4.9], [-1.538, 6.149, -4.898], [-7.698, 6.162, -4.904], [1.543, 6.154, -4.903], [-4.618, 3.078, -4.894], [-4.619, 6.163, -4.897], [-7.701, 3.085, -4.901], [0.0, 0.0, -3.81], [0.0, 3.079, -3.81], [-6.157, 3.079, -3.81], [-6.157, 6.157, -3.81], [0.0, 6.157, -3.81], [-3.079, 3.079, -3.81], [-3.079, 6.157, -3.81], [0.0, 1.539, -2.721], [0.0, 4.618, -2.721], [-6.157, 4.618, -2.721], [-6.157, 7.696, -2.721], [-3.079, 1.539, -2.721], [-3.079, 4.618, -2.721], [-3.079, 7.696, -2.721], [-4.618, 7.696, -1.633], [-7.696, 4.618, -1.633], [-4.618, 1.539, -1.633], [-4.618, 4.618, -1.633], [1.539, 4.618, -1.633], [-1.539, 1.539, -1.633], [-1.539, 4.618, -1.633], [-7.696, 3.079, -0.544], [-7.696, 6.157, -0.544], [-4.618, 3.079, -0.544], [-4.618, 6.157, -0.544], [1.539, 6.157, -0.544], [-1.539, 3.079, -0.544], [-1.539, 6.157, -0.544], [-3.079, 6.157, 0.544], [-6.157, 3.079, 0.544], [0.0, 6.157, 0.544], [-3.079, 3.079, 0.544], [-6.157, 6.157, 0.544], [0.0, 0.0, 0.544], [0.0, 3.079, 0.544], [-3.079, 7.696, 1.633], [-6.157, 4.618, 1.633], [-3.079, 1.539, 1.633], [-3.079, 4.618, 1.633], [-6.157, 7.696, 1.633], [0.0, 1.539, 1.633], [0.0, 4.618, 1.633], [-1.539, 4.618, 2.721], [-4.618, 1.539, 2.721], [1.539, 4.618, 2.721], [-1.539, 1.539, 2.721], [-4.618, 4.618, 2.721], [-4.618, 7.696, 2.721], [-7.696, 4.618, 2.721], [-1.539, 6.157, 3.81], [-4.618, 3.079, 3.81], [1.539, 6.157, 3.81], [-1.539, 3.079, 3.81], [-4.618, 6.157, 3.81], [-7.696, 3.079, 3.81], [1.539, 3.079, 3.81], [0.008, 3.077, 4.895], [0.007, 6.164, 4.897], [-6.159, 6.153, 4.908], [0.006, -0.001, 4.903], [-3.077, 3.076, 4.899], [-3.087, 6.155, 4.896], [-6.166, 3.08, 4.9], [0.013, 4.62, 5.973], [-3.09, 4.613, 5.982], [-3.093, 7.696, 5.979], [-3.066, 1.542, 5.998], [0.02, 1.54, 5.99], [-6.144, 7.695, 5.999], [-6.177, 4.612, 6.002], [-1.533, 4.631, 7.034], [-1.56, 7.697, 7.05], [-1.497, 1.554, 7.074], [-4.639, 4.595, 7.073], [1.549, 4.621, 7.069], [-4.608, 7.686, 7.108], [-7.707, 4.606, 7.13], [-1.551, 6.161, 8.113], [-1.51, 3.114, 8.134], [1.57, 6.166, 8.148], [-4.645, 3.053, 8.149], [-4.616, 6.122, 8.16], [1.538, 3.092, 8.194], [-7.697, 3.062, 8.242], [-3.076, 3.055, 9.192], [-0.012, 6.309, 9.173], [-3.052, 6.001, 9.247], [-0.03, 3.36, 9.279], [-6.121, 6.174, 9.31], [-6.204, 8.997, 9.346], [-6.098, 3.002, 9.4], [-2.807, 1.62, 10.825], [-3.382, 4.411, 10.864], [0.406, 5.046, 10.854], [-3.64, 7.38, 10.851], [-7.806, 3.46, 10.934], [-7.821, 5.88, 10.937], [-5.786, 4.746, 11.165], [-6.041, 7.461, 11.221], [-0.879, 3.102, 11.442], [-1.744, 5.963, 11.4], [-4.823, 2.45, 11.474], [-0.874, 0.458, 11.514], [-0.681, 4.748, 12.656], [-6.662, 6.002, 12.679], [-5.642, 8.961, 12.742], [-4.222, 5.887, 12.75], [-4.65, 3.907, 12.76], [-2.565, 7.113, 12.776], [-1.532, 1.824, 12.854], [-8.397, 4.791, 12.931], [-2.745, 3.424, 12.892], [-6.782, 2.585, 12.896], [1.317, 4.488, 12.896], [-0.059, 6.741, 12.916], [-5.734, 7.351, 13.902], [-0.63, 3.268, 14.008], [-4.667, 2.224, 13.999], [-6.038, 4.626, 13.951], [-1.956, 5.564, 13.955], [-0.908, 0.343, 14.042], [-3.512, 7.155, 14.831], [-2.459, 1.969, 14.881], [-7.629, 6.131, 14.878], [-3.855, 4.37, 14.843], [0.249, 5.344, 14.92], [-7.92, 3.32, 14.883], [-5.343, 5.908, 16.062], [-1.252, 6.905, 16.073], [-0.206, 1.754, 16.082], [-5.794, 3.053, 16.061], [-1.74, 4.064, 16.069], [2.418, 5.069, 16.08], [-2.915, 5.696, 16.074], [1.222, 6.682, 16.121], [-6.991, 4.669, 16.097], [-4.877, 7.892, 16.095], [-3.845, 2.759, 16.074], [0.201, 3.746, 16.123], [-3.816, 4.343, 17.316], [0.295, 5.355, 17.343], [-7.898, 3.32, 17.332], [-3.521, 7.142, 17.328], [-2.501, 1.988, 17.34], [-7.629, 6.116, 17.347], [-6.018, 4.571, 18.123], [-1.927, 5.587, 18.134], [-0.886, 0.451, 18.139], [-5.738, 7.374, 18.152], [-4.705, 2.221, 18.138], [-0.622, 3.247, 18.135], [-6.792, 2.523, 19.389], [-2.713, 3.507, 19.389], [1.373, 4.563, 19.415], [-4.215, 5.817, 19.389], [-0.076, 6.821, 19.404], [-8.32, 4.806, 19.393], [-4.662, 3.801, 19.38], [-0.565, 4.837, 19.372], [-5.659, 8.973, 19.378], [-6.66, 6.034, 19.357], [-2.563, 7.038, 19.367], [-1.506, 1.894, 19.394], [-5.735, 7.386, 20.597], [-4.636, 2.169, 20.592], [-0.599, 3.254, 20.594], [-6.055, 4.58, 20.576], [-1.936, 5.591, 20.61], [-0.904, 0.435, 20.634], [-3.506, 7.194, 21.433], [-2.456, 1.963, 21.573], [-7.635, 6.155, 21.47]]}}, {"contact_face": "(101)", "contact_strains_percent": [4.9, 2.3], "area_angstrom2": 47.4, "formula": "C45B13Ni45Si50", "electron_barrier_eV": 0.49, "hole_barrier_eV": 1.73, "interface_energy_J_per_m2": 1.57, "rough_electron_barriers_at_the_semiconductors_upper_and_lower_faces_from_the_field_in_its_middle_eV": [0.38, 0.6], "k_mesh": [4, 4, 1], "largest_force_eV_per_angstrom": 0.084, "relaxation_settled": true, "thickest_mixed_layer_angstrom": 0.0, "contact_atoms": 58, "contact_atoms_over_3.6_angstrom_from_the_semiconductors": 35, "structure_from_the_learned_potential": {"lattice_angstrom": [[3.079, 6.157, 0.0], [-6.157, 3.079, 0.0], [1.287, 1.167, 33.113]], "species": ["Ni", "Ni", "Ni", "B", "Ni", "Ni", "B", "B", "Ni", "Ni", "B", "Ni", "Ni", "Ni", "Ni", "Ni", "Ni", "Ni", "Ni", "Si", "Si", "Si", "Si", "Si", "C", "C", "C", "C", "C", "Si", "Si", "Si", "Si", "Si", "C", "C", "C", "C", "C", "Si", "Si", "Si", "Si", "Si", "C", "C", "C", "C", "C", "Si", "Si", "Si", "Si", "Si", "C", "C", "C", "C", "C", "Si", "Si", "Si", "Si", "Si", "C", "C", "C", "C", "C", "Si", "Si", "Si", "Si", "Si", "C", "C", "C", "C", "C", "Si", "Si", "Si", "Si", "Si", "C", "C", "C", "C", "C", "Si", "Si", "Si", "Si", "Si", "C", "C", "C", "C", "C", "Si", "Si", "Si", "Si", "Si", "C", "C", "C", "C", "C", "Si", "Si", "Si", "Si", "Si", "Ni", "Ni", "Ni", "B", "Ni", "Ni", "Ni", "Ni", "Ni", "Ni", "B", "B", "Ni", "Ni", "Ni", "Ni", "B", "B", "Ni", "Ni", "Ni", "Ni", "Ni", "Ni", "Ni", "Ni", "B", "B", "Ni", "Ni", "Ni", "Ni", "B", "B", "Ni", "Ni", "Ni", "Ni", "Ni"], "cartesian_positions_angstrom": [[-4.868, 4.835, -14.831], [-3.635, 7.14, -14.679], [-1.447, 8.357, -14.674], [0.366, 7.561, -14.252], [-2.573, 3.574, -13.917], [-1.437, 5.902, -13.771], [-3.398, 5.455, -13.696], [-3.107, 9.059, -13.678], [1.064, 5.747, -13.709], [-0.837, 1.837, -13.574], [-0.757, 3.97, -13.105], [1.206, 3.272, -12.698], [-4.738, 3.763, -12.63], [-2.743, 7.453, -12.256], [-0.113, 7.723, -12.262], [-2.727, 4.83, -11.929], [-0.162, 5.27, -11.75], [2.32, 6.446, -11.638], [-0.772, 2.944, -11.348], [1.595, 4.507, -10.545], [-4.496, 4.609, -10.479], [-1.466, 7.707, -10.392], [-2.028, 1.497, -10.303], [-1.627, 4.703, -10.132], [1.542, 6.11, -9.331], [-4.602, 6.136, -9.31], [-4.622, 3.102, -9.292], [-1.534, 3.056, -9.247], [-1.543, 6.235, -9.15], [-0.003, 0.012, -8.217], [0.026, 3.058, -8.191], [-3.108, 3.085, -8.167], [0.02, 6.148, -8.15], [-3.107, 6.182, -8.146], [0.004, 1.535, -7.094], [0.007, 4.6, -7.086], [-3.095, 7.724, -7.082], [-3.085, 4.624, -7.079], [-3.066, 1.544, -7.077], [-1.543, 7.699, -5.995], [-1.539, 4.616, -5.994], [-1.531, 1.545, -5.991], [-4.622, 4.615, -5.988], [1.537, 4.624, -5.984], [-4.618, 3.078, -4.9], [1.539, 3.08, -4.9], [1.538, 6.163, -4.899], [-1.537, 3.081, -4.9], [-1.54, 6.157, -4.906], [0.0, 6.157, -3.81], [-3.079, 3.079, -3.81], [-3.079, 6.157, -3.81], [0.0, 0.0, -3.81], [0.0, 3.079, -3.81], [-3.079, 1.539, -2.721], [-3.079, 4.618, -2.721], [-3.079, 7.696, -2.721], [0.0, 1.539, -2.721], [0.0, 4.618, -2.721], [1.539, 4.618, -1.633], [-1.539, 1.539, -1.633], [-1.539, 4.618, -1.633], [-1.539, 7.696, -1.633], [-4.618, 4.618, -1.633], [1.539, 6.157, -0.544], [-1.539, 3.079, -0.544], [-1.539, 6.157, -0.544], [-4.618, 3.079, -0.544], [1.539, 3.079, -0.544], [-3.079, 6.157, 0.544], [0.0, 0.0, 0.544], [0.0, 3.079, 0.544], [0.0, 6.157, 0.544], [-3.079, 3.079, 0.544], [-3.079, 7.696, 1.633], [0.0, 1.539, 1.633], [0.0, 4.618, 1.633], [-3.079, 1.539, 1.633], [-3.079, 4.618, 1.633], [-1.539, 4.618, 2.721], [-1.539, 7.696, 2.721], [-4.618, 4.618, 2.721], [1.539, 4.618, 2.721], [-1.539, 1.539, 2.721], [-1.539, 6.157, 3.81], [-4.618, 3.079, 3.81], [1.539, 3.079, 3.81], [1.539, 6.157, 3.81], [-1.539, 3.079, 3.81], [0.004, 3.074, 4.897], [0.0, 6.157, 4.895], [-3.08, 3.073, 4.901], [-3.082, 6.16, 4.898], [0.002, -0.005, 4.893], [-3.082, 4.623, 5.985], [0.026, 4.62, 5.986], [0.001, 1.525, 5.986], [-3.079, 7.701, 6.0], [-0.02, 7.685, 6.002], [-1.52, 4.637, 7.04], [-1.547, 1.503, 7.06], [-4.62, 4.599, 7.074], [1.556, 4.626, 7.093], [-1.563, 7.704, 7.115], [-1.544, 3.075, 8.043], [-1.533, 6.149, 8.171], [-4.588, 6.133, 8.198], [-4.657, 3.104, 8.218], [1.541, 6.156, 8.248], [-0.061, 2.922, 9.128], [-3.046, 3.119, 9.181], [-3.02, 5.879, 9.327], [-0.053, 6.39, 9.338], [0.019, 0.187, 9.466], [1.481, 4.617, 9.757], [-2.148, 4.302, 10.863], [-3.014, 1.83, 10.913], [-0.051, 3.876, 10.949], [-0.439, 1.879, 10.994], [-2.249, 6.998, 11.041], [-0.043, 5.677, 11.598], [2.56, 5.74, 11.748], [-4.494, 6.346, 11.805], [-4.373, 3.818, 11.941], [-2.583, 3.056, 12.455], [0.228, 1.666, 12.898], [-0.635, 3.544, 12.882], [-2.326, 5.383, 12.994], [-1.117, 7.662, 13.037], [-1.757, 1.263, 13.048], [-3.165, 7.279, 13.053], [-0.429, 5.859, 13.564], [1.326, 4.962, 14.0], [-5.698, 3.134, 14.017], [-4.495, 5.461, 14.064], [-3.119, 3.347, 14.296], [-2.467, 6.86, 14.952], [0.156, 6.988, 15.142], [-1.012, 4.695, 15.077], [-0.631, 2.115, 15.104], [-5.025, 4.252, 15.596], [-2.3, 2.902, 16.049], [2.428, 5.883, 16.134], [1.335, 3.576, 16.118], [-3.164, 4.758, 16.287], [-4.323, 2.498, 16.303], [0.415, 5.388, 16.328], [-2.995, 7.229, 16.816], [-1.239, 6.248, 17.235], [-2.009, 1.373, 17.315], [-0.825, 3.588, 17.21], [0.629, 1.51, 17.492], [1.195, 5.049, 18.144]]}, "structure_relaxed_in_r2scan": {"lattice_angstrom": [[3.079, 6.157, 0.0], [-6.157, 3.079, 0.0], [1.269, 1.178, 33.103]], "species": ["Ni", "Ni", "Ni", "B", "Ni", "Ni", "B", "B", "Ni", "Ni", "B", "Ni", "Ni", "Ni", "Ni", "Ni", "Ni", "Ni", "Ni", "Si", "Si", "Si", "Si", "Si", "C", "C", "C", "C", "C", "Si", "Si", "Si", "Si", "Si", "C", "C", "C", "C", "C", "Si", "Si", "Si", "Si", "Si", "C", "C", "C", "C", "C", "Si", "Si", "Si", "Si", "Si", "C", "C", "C", "C", "C", "Si", "Si", "Si", "Si", "Si", "C", "C", "C", "C", "C", "Si", "Si", "Si", "Si", "Si", "C", "C", "C", "C", "C", "Si", "Si", "Si", "Si", "Si", "C", "C", "C", "C", "C", "Si", "Si", "Si", "Si", "Si", "C", "C", "C", "C", "C", "Si", "Si", "Si", "Si", "Si", "C", "C", "C", "C", "C", "Si", "Si", "Si", "Si", "Si", "Ni", "Ni", "Ni", "B", "Ni", "Ni", "Ni", "Ni", "Ni", "Ni", "B", "B", "Ni", "Ni", "Ni", "Ni", "B", "B", "Ni", "Ni", "Ni", "Ni", "Ni", "Ni", "Ni", "Ni", "B", "B", "Ni", "Ni", "Ni", "Ni", "B", "B", "Ni", "Ni", "Ni", "Ni", "Ni"], "cartesian_positions_angstrom": [[-4.858, 4.815, -14.825], [-3.626, 7.138, -14.703], [-1.466, 8.369, -14.675], [0.311, 7.535, -14.228], [-2.605, 3.587, -13.921], [-1.437, 5.904, -13.77], [-3.398, 5.473, -13.69], [-3.129, 9.062, -13.708], [1.04, 5.719, -13.762], [-0.87, 1.846, -13.629], [-0.771, 3.962, -13.12], [1.182, 3.236, -12.716], [-4.768, 3.777, -12.612], [-2.794, 7.453, -12.258], [-0.103, 7.738, -12.247], [-2.715, 4.825, -11.938], [-0.129, 5.252, -11.773], [2.238, 6.439, -11.772], [-0.8, 2.934, -11.376], [1.595, 4.534, -10.512], [-4.465, 4.612, -10.463], [-1.501, 7.702, -10.395], [-2.006, 1.472, -10.29], [-1.603, 4.709, -10.15], [1.533, 6.111, -9.274], [-4.6, 6.141, -9.302], [-4.624, 3.101, -9.285], [-1.528, 3.056, -9.252], [-1.537, 6.23, -9.139], [0.003, 0.018, -8.202], [0.028, 3.054, -8.188], [-3.104, 3.083, -8.169], [0.012, 6.14, -8.129], [-3.1, 6.181, -8.143], [0.009, 1.538, -7.081], [0.005, 4.593, -7.072], [-3.089, 7.722, -7.075], [-3.081, 4.62, -7.075], [-3.063, 1.546, -7.071], [-1.54, 7.699, -5.993], [-1.539, 4.612, -5.989], [-1.529, 1.547, -5.988], [-4.618, 4.614, -5.987], [1.54, 4.622, -5.984], [-4.617, 3.077, -4.896], [1.541, 3.078, -4.897], [1.538, 6.162, -4.896], [-1.537, 3.08, -4.893], [-1.539, 6.157, -4.902], [0.0, 6.157, -3.81], [-3.079, 3.079, -3.81], [-3.079, 6.157, -3.81], [0.0, 0.0, -3.81], [0.0, 3.079, -3.81], [-3.079, 1.539, -2.721], [-3.079, 4.618, -2.721], [-3.079, 7.696, -2.721], [0.0, 1.539, -2.721], [0.0, 4.618, -2.721], [1.539, 4.618, -1.633], [-1.539, 1.539, -1.633], [-1.539, 4.618, -1.633], [-1.539, 7.696, -1.633], [-4.618, 4.618, -1.633], [1.539, 6.157, -0.544], [-1.539, 3.079, -0.544], [-1.539, 6.157, -0.544], [-4.618, 3.079, -0.544], [1.539, 3.079, -0.544], [-3.079, 6.157, 0.544], [0.0, 0.0, 0.544], [0.0, 3.079, 0.544], [0.0, 6.157, 0.544], [-3.079, 3.079, 0.544], [-3.079, 7.696, 1.633], [0.0, 1.539, 1.633], [0.0, 4.618, 1.633], [-3.079, 1.539, 1.633], [-3.079, 4.618, 1.633], [-1.539, 4.618, 2.721], [-1.539, 7.696, 2.721], [-4.618, 4.618, 2.721], [1.539, 4.618, 2.721], [-1.539, 1.539, 2.721], [-1.539, 6.157, 3.81], [-4.618, 3.079, 3.81], [1.539, 3.079, 3.81], [1.539, 6.157, 3.81], [-1.539, 3.079, 3.81], [0.005, 3.075, 4.899], [0.0, 6.16, 4.898], [-3.079, 3.076, 4.903], [-3.083, 6.161, 4.902], [0.003, -0.004, 4.896], [-3.082, 4.623, 5.982], [0.029, 4.62, 5.981], [0.005, 1.527, 5.983], [-3.08, 7.702, 5.999], [-0.018, 7.69, 5.996], [-1.515, 4.636, 7.037], [-1.545, 1.513, 7.056], [-4.618, 4.597, 7.079], [1.554, 4.629, 7.094], [-1.564, 7.706, 7.115], [-1.544, 3.081, 8.034], [-1.521, 6.148, 8.149], [-4.586, 6.128, 8.194], [-4.654, 3.102, 8.216], [1.546, 6.17, 8.233], [-0.067, 2.918, 9.125], [-3.041, 3.126, 9.19], [-3.002, 5.875, 9.308], [-0.056, 6.401, 9.333], [0.013, 0.184, 9.461], [1.444, 4.618, 9.737], [-2.179, 4.31, 10.889], [-3.03, 1.83, 10.922], [-0.065, 3.87, 10.952], [-0.41, 1.887, 11.005], [-2.276, 6.979, 11.053], [-0.032, 5.665, 11.598], [2.588, 5.748, 11.757], [-4.503, 6.36, 11.837], [-4.383, 3.836, 12.007], [-2.591, 3.037, 12.454], [0.209, 1.668, 12.925], [-0.648, 3.547, 12.881], [-2.329, 5.392, 13.008], [-1.129, 7.668, 13.039], [-1.768, 1.262, 13.05], [-3.16, 7.278, 13.076], [-0.426, 5.853, 13.553], [1.328, 4.956, 14.018], [-5.716, 3.131, 14.042], [-4.5, 5.476, 14.081], [-3.118, 3.356, 14.286], [-2.463, 6.857, 14.957], [0.165, 6.987, 15.122], [-1.003, 4.69, 15.087], [-0.635, 2.118, 15.102], [-5.022, 4.255, 15.589], [-2.308, 2.907, 16.028], [2.429, 5.874, 16.164], [1.314, 3.571, 16.136], [-3.171, 4.772, 16.272], [-4.326, 2.495, 16.271], [0.425, 5.402, 16.311], [-3.003, 7.204, 16.809], [-1.234, 6.243, 17.224], [-2.044, 1.386, 17.298], [-0.863, 3.585, 17.227], [0.61, 1.51, 17.463], [1.174, 5.041, 18.127]]}}], "notes_on_the_results": {"notes": ["the search could add or remove atoms at the chemical potentials given, as if from a reservoir, and the interface energy includes what that gained; had the two crystals been their only source, with pure elements left over, the same cells would give 2.06 J/m², or less if those elements reacted in turn"]}, "run_times": ["structure search with the learned potential PET-MAD, 5 runs (153 to 277 atoms): 828 to 1,894 s each on 16 vCPUs (AMD EPYC, Intel Xeon).", "r²SCAN relaxation in our DFT code, 3 runs (153 to 276 atoms): 123 to 404 s each on 16 vCPUs (Intel Xeon).", "r²SCAN single point in our DFT code (276 atoms): 1,368 s on 60 vCPUs (AMD EPYC).", "r²SCAN single point in our DFT code, 2 runs (153 to 241 atoms): 97 to 335 s each on 16 vCPUs (AMD EPYC)."]}